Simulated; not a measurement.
{"formula": "CaPd4As2", "space_group": "P4_2/mnm", "property": "electric field gradients and quadrupole couplings", "method": {"name": "r²SCAN", "program": "dft", "known_error": "In our tests on 74 crystals, 83 quadrupole couplings of various elements lay typically 10% from the measured ones, and within 25% four times in five, though small ones can be far off."}, "notes": ["The gradients are for atoms at rest. Vzz is the tensor's principal value of largest size. A coupling is the size of eQVzz/h, for the isotope's tabulated quadrupole moment Q (Stone, IAEA, INDC(NDS)-0833, 2021)."], "caution": "Some of these results are doubtful; see the notes after them.", "structure": {"cell": {"a": 7.876, "c": 3.908}, "sites": [["Ca", "2a", 0, 0, 0], ["Pd", "8i", 0.1675, 0.5811, 0], ["As", "4f", 0.2765, 0.2765, 0]], "relaxed_in": "r²SCAN", "starting_structure": "a calculated one from the Alexandria database"}, "values": {"sites": {"Ca": {"Vzz_1e21_V_per_m2": -1.42, "asymmetry": 0.45, "isotope": "43Ca", "quadrupole_coupling_size_MHz": 1.41, "highest_NQR_line_MHz": 0.295}, "Pd": {"Vzz_1e21_V_per_m2": null}, "As": {"Vzz_1e21_V_per_m2": -5.0, "asymmetry": 0.97, "isotope": "75As", "quadrupole_coupling_size_MHz": 37.6, "highest_NQR_line_MHz": 21.6}}}, "ground_state": {"method": "r²SCAN", "program": "dft", "energy_above_hull_meV_per_atom": 0, "magnetic_order": "none"}, "notes_on_the_results": {"notes": ["In 10²¹ V/m², Vzz comes out as −2.91 (asymmetry 0.41) at Pd. That isn't given as a value, since it's what is left of large parts that cancel, on which our codes have disagreed.", "By Löwdin's projections, As's p orbital along the axis of Vzz holds 1.31 electrons, and the two across it 1.19 each on average. These counts move charge from anions to cations, so they compare only between sites with like neighbours, and to about 0.03 electron. In our tests an imbalance of under 0.2 electron followed the gradient poorly.", "At Ca, a coarser mesh of k-points may change the gradient by up to a quarter, or by 0.04 × 10²¹ V/m² where it is small.", "Where the asymmetry is near 1, Vzz's sign and axis say little."]}, "run_times": {"this_property": ["r²SCAN single point with electric field gradients (14 atoms, 784 k-points): 13 s on 16 vCPUs (AMD EPYC).", "r²SCAN single point with electric field gradients (14 atoms, 400 k-points): 27 s on 4 vCPUs (AMD EPYC).", "r²SCAN single point (14 atoms, 400 k-points): 43 s on 4 vCPUs (AMD EPYC).", "Together these used 8.1 vCPU-minutes."]}}